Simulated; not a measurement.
{"formula": "K3ScTa2O8", "space_group": "P-3m1", "property": "refractive index and optical absorption", "method": {"name": "r²SCAN by independent particles, moved to HSE06's gap, without excitons, local fields, phonons or spin–orbit coupling", "program": "dft", "known_error": "In our tests on 54 crystals with direct gaps over 1.2 eV, it missed the refractive index measured below the gap by 3% on average, while Abbe numbers were about a quarter too high, and absorption near the edge was often only half the measured."}, "notes": ["The onsets share the error of HSE06's gap. In our tests on 35 oxides of early transition metals to which it gave over 4 eV, HSE06's gap was always wider than the measured one, mostly an edge of absorption, by 1.0 eV on average.", "The remaining notes are on the crystal's structure and ground state.", "In a wide-gap oxide of Ti, V, Nb, Ta, Mo or W, the gap in r²SCAN is typically 0 to 15% below the measured edge of absorption, by our tests."], "caution": "Some of these results are doubtful; see the notes after them.", "structure": {"cell": {"a": 5.931, "c": 7.513}, "sites": [["K", "1a", 0, 0, 0], ["K", "2d", "1/3", "2/3", 0.3329], ["Sc", "1b", 0, 0, 0.5], ["Ta", "2d", "1/3", "2/3", 0.7629], ["O", "2d", "1/3", "2/3", 1.0028], ["O", "6i", 0.165, 0.835, 0.6689]], "relaxed_in": "r²SCAN", "starting_structure": "a calculated one from the Alexandria database"}, "values": {"refractive_index_at_long_wavelengths": 1.77, "electronic_permittivity": 3.15, "refractive_index_at_589_nm": 1.8, "refractive_index_at_589_nm_by_polarisation": {"across c": 1.78, "along c": 1.84}, "birefringence_at_long_wavelengths": 0.064, "birefringence_at_589_nm": 0.067, "abbe_number": 43, "onset_of_direct_absorption_at_1_per_μm_eV": 5.96, "onset_above_band_gap_eV": 0.12, "onset_of_direct_absorption_at_10_per_μm_eV": 6.46, "direct_absorption_at_589_nm_per_μm": 0, "efficiency_of_an_ideal_solar_cell_0.5_μm_thick_by_direct_absorption_percent": 0.0}, "ground_state": {"method": "r²SCAN", "program": "dft", "energy_above_hull_meV_per_atom": 77, "magnetic_order": "none"}, "notes_on_the_results": {"notes": ["Every transition is moved up by 1.19 eV, which makes the least direct gap 5.95 eV, as in HSE06. The band gap in HSE06 is 5.84 eV, and without phonons nothing is absorbed between the two.", "The transition across r²SCAN's least direct gap, at Γ, is weak: its Kane energy 2|p|²/m is 0.63 eV, as a mean over polarisations (0.14 across c and 1.6 along c). Several states lie at each end, and the Kane energy is summed over those at one end. The first transition at that point whose mean Kane energy is 1 eV or more lies 0.48 eV higher.", "Some polarisation reaches 1 per μm at 5.95 eV, and at 6.05 eV all of them do, a spread of 0.10 eV. By axis, it is first reached at 6.05 eV across c and 5.95 eV along c.", "Up to 13 eV, the mean ε₂, smoothed by 0.1 eV, has peaks of 4.2 at 8.5 eV and 4.6 at 10.5 eV.", "Spin–orbit coupling, which is left out, narrows the least direct gap by 0.08 eV, and may move the onsets by as much."]}, "run_times": {"this_property": ["HSE06 single point with band energies (14 atoms, 36 k-points, bands at 3 k-points): 22 s on 16 vCPUs (Intel Xeon).", "r²SCAN single point with independent-particle optics (14 atoms, 100 k-points, 118 bands, k·p interpolation between the k-points): 66 s on 4 vCPUs (Intel Xeon).", "r²SCAN single point with independent-particle optics (14 atoms, 100 k-points, 1 k-point for the optics, 44 empty bands): 20 s on 4 vCPUs (Intel Xeon).", "Together these used 12 vCPU-minutes."]}}